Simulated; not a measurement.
{"material": "HfReSi", "space_group": "P-62m (189)", "method": "Plane-wave PAW DFT in our DFT code, on a perfect, fully ordered crystal, which may really be disordered, or stable only at another pressure or temperature. The main method, r²SCAN, relaxed it at 0 K within its space group, and searched its primitive cell for a lower electronic or magnetic state. Its Fermi surface is in r²SCAN, PBEsol, LAK (the meta-GGA of Lebeda, Aschebrock and Kümmel), HSE06 and r²SCAN with spin–orbit coupling, all from that structure and any moments, with no further search. Spin–orbit coupling is left out unless it's named. The interpolated bands were cut into sheets at a row of energies, for a thermal mean at 295 K, and Chambers's formula was summed over the electrons' semiclassical orbits on them, without magnetic breakdown. Except in any section on phonons, the scattering isn't calculated. Every state is assumed to have either the same mean free path λ or the same relaxation time, whose size then cancels from the weak-field Hall coefficient.", "definitions": "The Hall tensor R is that of E = (R B) × J, and is negative for electrons. Its mean is a third of its trace. The Hall density is 1/|eR|, from that mean, and counts the carriers only for a single round pocket. ρλ is the resistivity times an equal path, and its mean is that of the mean conductivity. The Hall mobility is the size of the mean R over the mean resistivity, so in an anisotropic metal it mixes directions. It's left out where the anisotropy is extreme, or puts it above the mobility for every choice of axes. The ballistic conductance is per area of the named plane. x lies along a, y in the plane of a and b, and z at right angles to both.", "tests": "Our tests, as shares of a Hall tensor's largest component (or of 0.5e-10 m³/C, if that is more), for assumed scattering: in the main method, finer meshes and sheets moved about 4,000 metals' tensors at 0 K by a median 0.3%, about one in 100 by over 10%, and the worst by 56%. Our own sum over the triangles stands in for the orbits where the usual sheets failed, where ρλ differs over tenfold between directions, or where the tensors at 0 and 295 K lie very far apart. In PBEsol, VASP with BoltzTraP2 repeated 131 cells of up to 8 atoms within a median 2.5% for equal paths and 5% for equal times, though a tenth were over about 20% off, and the worst 73%. The finer settings moved the mean transverse magnetoresistance at 100 T nm by a median 0.3% of itself and up to 20%, where it's over 0.001%. HSE06's k-mesh is twice as coarse as the others', and neither it nor the phonons' meshes were tested.", "lab_check": "Our Hall coefficients missed their lab check, which was fixed beforehand for equal paths. In 15 nonmagnetic compounds at room temperature, two of them silicides and none an aluminide, the main method's differed from the measured ones by a median 59%, with one sign wrong, and 5 of 14 elements' signs were wrong too. For equal times the compounds' differed by 57%, with no sign wrong. With the phonons' own scattering they differed by 39%, with no sign wrong, in the 14 that gave a value. Most of the measurements are of films or were read off figures, and three doubtful ones were left out. Other studies of three of our worst misses, which we looked for only afterwards, differ from those used by up to tenfold and lie nearer to ours, so these figures may overstate our errors up to twofold.", "series": ["Crystals in P-62m with 3 Re, 1+2 Si and 3 X in the primitive cell: Hall coefficients", "Crystals in P-62m with 3 Hf, 1+2 Si and 3 X in the primitive cell: Hall coefficients"], "doubts": ["Some of these results are doubtful; see the notes after them."], "with_the_phonons'_scattering": "Its phonons weren't calculated, so its stability is unchecked too.", "Hall_coefficient_at_295_K_for_assumed_scattering_1e-10_m3_C": {"r²SCAN": {"equal_mean_free_paths": {"field along a": 13.4, "field along c": 27.9, "mean": 18.2}, "equal_relaxation_times": {"field along a": 8.64, "field along c": 23.6, "mean": 13.6}}, "PBEsol": {"equal_mean_free_paths": {"field along a": 13.1, "field along c": 30.5, "mean": 18.9}, "equal_relaxation_times": {"field along a": 7.8, "field along c": 26.3, "mean": 14.0}}, "LAK": {"equal_mean_free_paths": {"field along a": 13.6, "field along c": 24.6, "mean": 17.3}, "equal_relaxation_times": {"field along a": 8.84, "field along c": 20.2, "mean": 12.6}}, "HSE06": {"equal_mean_free_paths": {"field along a": 12.9, "field along c": 18.3, "mean": 14.7}, "equal_relaxation_times": {"field along a": 9.68, "field along c": 14.6, "mean": 11.3}}, "r²SCAN with spin–orbit coupling": {"equal_mean_free_paths": {"field along a": 13.5, "field along c": 14.4, "mean": 13.8}, "equal_relaxation_times": {"field along a": 8.19, "field along c": 12.1, "mean": 9.5}}}, "its_mean_for_equal_paths": {"sign": "All 5 methods with a value have it positive, though they share that assumption.", "range_across_methods_1e-10_m3_C": 5.1, "as_percent_of_their_mean_size": 31.0}, "from_that_mean": {"r²SCAN": {"sign": "as of holes", "Hall_density_1e22_per_cm3": 0.343, "Hall_density_per_atom": 0.0536, "Hall_mobility_for_each_nm_of_path_cm2_V_s": 5.02}, "PBEsol": {"sign": "as of holes", "Hall_density_1e22_per_cm3": 0.33, "Hall_density_per_atom": 0.0516, "Hall_mobility_for_each_nm_of_path_cm2_V_s": 5.18}, "LAK": {"sign": "as of holes", "Hall_density_1e22_per_cm3": 0.362, "Hall_density_per_atom": 0.0566, "Hall_mobility_for_each_nm_of_path_cm2_V_s": 4.8}, "HSE06": {"sign": "as of holes", "Hall_density_1e22_per_cm3": 0.425, "Hall_density_per_atom": 0.0665, "Hall_mobility_for_each_nm_of_path_cm2_V_s": 4.09}, "r²SCAN with spin–orbit coupling": {"sign": "as of holes", "Hall_density_1e22_per_cm3": 0.451, "Hall_density_per_atom": 0.0706, "Hall_mobility_for_each_nm_of_path_cm2_V_s": 3.78}}, "by_band_in_r²SCAN_for_equal_paths": {"about": "The bands near the Fermi level, upwards in energy, but for those with next to no part. Two that a screw axis sticks together on a face of the zone count as one.", "bands": [{"percent_of_the_conductivity": 52.7, "part_of_the_mean_Hall_coefficient_1e-10_m3_C": 19.0}, {"percent_of_the_conductivity": 47.3, "part_of_the_mean_Hall_coefficient_1e-10_m3_C": -0.73}]}, "magnetoresistance": {"about": "The rise of the resistivity in a field, in % and to no finer than 0.001, for equal paths. It depends only on the field times the path. A mean is over fields and currents along x, y and z. These values have no lab check.", "transverse_mean": {"r²SCAN": {"100 T nm": 1.1, "1000 T nm": 32.0}, "PBEsol": {"100 T nm": 1.3, "1000 T nm": 35.0}, "LAK": {"100 T nm": 1.0, "1000 T nm": 32.0}, "HSE06": {"100 T nm": 0.76, "1000 T nm": 30.0}, "r²SCAN with spin–orbit coupling": {"100 T nm": 1.7, "1000 T nm": 45.0}}, "longitudinal_mean": {"r²SCAN": {"100 T nm": 0.66, "1000 T nm": 12.0}, "PBEsol": {"100 T nm": 0.73, "1000 T nm": 12.0}, "LAK": {"100 T nm": 0.64, "1000 T nm": 13.0}, "HSE06": {"100 T nm": 0.47, "1000 T nm": 12.0}, "r²SCAN with spin–orbit coupling": {"100 T nm": 0.83, "1000 T nm": 16.0}}, "in_r²SCAN_at_100_T_nm": {"field along x": {"current along x": 0.94, "current along y": 1.7, "current along z": 0.66}, "field along y": {"current along x": 1.7, "current along y": 0.84, "current along z": 0.65}, "field along z": {"current along x": 0.86, "current along y": 0.86, "current along z": 0.19}}}, "Fermi_surface": {"r²SCAN": {"rho_lambda_1e-16_ohm_m2": {"along a": 60.8, "along c": 20.1, "mean": 36.3}, "mean_speed_1e5_m_s": 4.13, "ballistic_conductance_1e15_S_m2": {"(0001)": 0.291, "(10-10)": 0.14, "(11-20)": 0.146, "(10-11)": 0.271}}, "PBEsol": {"rho_lambda_1e-16_ohm_m2": {"along a": 62.6, "along c": 20.0, "mean": 36.6}, "mean_speed_1e5_m_s": 3.85, "ballistic_conductance_1e15_S_m2": {"(0001)": 0.291, "(10-10)": 0.136, "(11-20)": 0.142, "(10-11)": 0.27}}, "LAK": {"rho_lambda_1e-16_ohm_m2": {"along a": 60.2, "along c": 19.9, "mean": 35.9}, "mean_speed_1e5_m_s": 4.23, "ballistic_conductance_1e15_S_m2": {"(0001)": 0.295, "(10-10)": 0.143, "(11-20)": 0.149, "(10-11)": 0.273}}, "HSE06": {"rho_lambda_1e-16_ohm_m2": {"along a": 58.9, "along c": 20.2, "mean": 35.9}, "mean_speed_1e5_m_s": 4.76, "ballistic_conductance_1e15_S_m2": {"(0001)": 0.29, "(10-10)": 0.143, "(11-20)": 0.149, "(10-11)": 0.271}}, "r²SCAN with spin–orbit coupling": {"rho_lambda_1e-16_ohm_m2": {"along a": 68.0, "along c": 19.0, "mean": 36.5}, "mean_speed_1e5_m_s": 3.77, "ballistic_conductance_1e15_S_m2": {"(0001)": 0.306, "(10-10)": 0.131, "(11-20)": 0.135, "(10-11)": 0.278}}}, "at_0_K": {"Hall_coefficient_1e-10_m3_C": {"r²SCAN": {"equal_mean_free_paths": {"field along a": 15.0, "field along c": 28.1, "mean": 19.3}, "equal_relaxation_times": {"field along a": 9.72, "field along c": 22.5, "mean": 14.0}}}, "largest_change_of_a_component_with_finer_meshes_and_sheets_in_r²SCAN": {"equal_mean_free_paths": {"1e-10_m3_C": 0.096, "percent_of_the_largest_component": 0.3}, "equal_relaxation_times": {"1e-10_m3_C": 0.11, "percent_of_the_largest_component": 0.5}}}, "copper_calculated_likewise": {"Hall_coefficient_at_295_K_1e-10_m3_C": {"with_the_phonons'_scattering": {"r²SCAN": -0.399, "PBEsol": -0.389, "RPBE": -0.477}, "equal_mean_free_paths": {"r²SCAN": -0.357, "PBEsol": -0.358, "LAK": -0.35, "HSE06": -0.375}, "equal_relaxation_times": {"r²SCAN": -0.452, "PBEsol": -0.453, "LAK": -0.444, "HSE06": -0.472}}, "transverse_magnetoresistance_at_100_T_nm_percent": {"r²SCAN": 0.027, "PBEsol": 0.027, "LAK": 0.027, "HSE06": 0.028}}, "structure_in_r²SCAN": {"conventional_cell": {"lengths_A": [6.9355, 6.9355, 3.3819], "angles_deg": [90.0, 90.0, 120.0]}, "primitive_vectors_A": [[6.9355, 0.0, 0.0], [-3.4678, 6.0063, 0.0], [0.0, 0.0, 3.3819]], "fractional_sites": [["Hf", 0.4028, 0.0, 0.0], ["Hf", 0.0, 0.4028, 0.0], ["Hf", 0.5972, 0.5972, 0.0], ["Re", 0.7444, 0.0, 0.5], ["Re", 0.0, 0.7444, 0.5], ["Re", 0.2556, 0.2556, 0.5], ["Si", 0.0, 0.0, 0.0], ["Si", 0.3333, 0.6667, 0.5], ["Si", 0.6667, 0.3333, 0.5]]}, "notes_on_the_results": {"doubts": ["In HSE06 the program warned of a possible lower state, with a gap or unpaired spins, though true metals can get that warning too. None was searched for.", "In r²SCAN its ρλ differs 3-fold between directions, so a polycrystal's Hall coefficient can lie far from this mean."]}, "run_times": ["r²SCAN relaxation of the crystal, with a search for lower electronic states, in our DFT code (9 atoms): 75 s on 32 vCPUs (AMD EPYC).", "r²SCAN Fermi sheets at 295 K, with their orbits in a magnetic field, in our DFT code (9 atoms): 84 s on 16 vCPUs (Intel Xeon).", "r²SCAN Fermi sheets at 0 K, with their orbits in a magnetic field, in our DFT code, 2 runs (9 atoms): 31 to 115 s each on 16 vCPUs (AMD EPYC 9755, Intel Xeon).", "PBEsol Fermi sheets at 295 K, with their orbits in a magnetic field, in our DFT code (9 atoms): 75 s on 16 vCPUs (Intel Xeon).", "LAK Fermi sheets at 295 K, with their orbits in a magnetic field, in our DFT code (9 atoms): 53 s on 16 vCPUs (AMD EPYC).", "HSE06 Fermi sheets at 295 K, with their orbits in a magnetic field, in our DFT code (9 atoms): 89 s on 16 vCPUs (AMD EPYC).", "r²SCAN with spin–orbit coupling Fermi sheets at 295 K, with their orbits in a magnetic field, in our DFT code (9 atoms): 312 s on 16 vCPUs (AMD EPYC 9755)."]}